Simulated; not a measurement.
{"property": "capture of carriers at a defect's level", "host": "wurtzite AlN", "formula": "AlN", "space_group": "P6_3mc", "defect": "Be on a site of Al next to C on a site of N", "symbol": "Be_Al–C_N", "level": "(+3/+2)", "method": "Every value is calculated by DFT, and not measured, in our plane-wave PAW DFT code. Each is under its method's name: the screened hybrid HSE06; DD-r²SCAN, which is r²SCAN with a share of 1/ε∞ = 0.236 of unscreened exact exchange; the middle-range hybrid HISS; or plain r²SCAN, whose gap is too narrow. The cell has 160 sites, on r²SCAN's lattice, with one mean-value k-point and smooth cutoffs centred on 480 eV (HSE06 and HISS) and 510 eV (DD-r²SCAN and r²SCAN). Each charge's start came from a search of many sites, shapes and spins in r²SCAN and HSE06, on an earlier build. HSE06 relaxed those starts. To find two states that a downhill path joins, one charge's structure is then given the other charge and relaxed. Each method relaxed both states at those spins, and followed each along the line through the minima, with closed shells kept unpolarised. Lower electronic states were searched for at both minima's structures, and not at the other points. The points take a looser SCF tolerance than the default, which moved a test's energy by under 0.2 meV. Where the carrier leaves its orbital on the defect, the difference of the two curves is extended as a straight line. Levels have Kumagai and Oba's correction (Phys. Rev. B 89, 195205), and count from that method's own band edges. The ions beyond the cell are added, as a second vibration that a point charge displaces, to the relaxation energies, Huang–Rhys factors, light, barriers and cross-sections. Cross-sections follow Alkauskas, Yan and Van de Walle (Phys. Rev. B 90, 075202), on each method's anharmonic curves. All take HSE06's electron–phonon coupling with the bands within 26 meV of the edge, uncorrected for the cell's charge, and a point charge's Sommerfeld factor at HSE06's harmonic mean mass. That analysis is by our own code. There is no spin–orbit coupling, dispersion term, vibrational entropy or narrowing of the gap by vibrations.", "lab_check": {"result": "This kind missed most of the marks that were set before it was compared with measurements. Only its levels passed. The figures are HSE06's, mostly for Si, Ge and GaN, and no gate oxide or silicon nitride was checked.", "levels": "Passed in HSE06 and DD-r²SCAN, and missed in the other two. 55 of 57 were found, and missed by 0.13 eV on average (10% of the gap), and by up to 0.67. DD-r²SCAN's missed by 0.13, HISS's by 0.18 and r²SCAN's by 0.28. Differences within a host missed by 0.14 eV, which is 90% of their mean size, though those over 0.2 eV had the right sign in 93% of pairs. The only three in oxides (Ga₂O₃ and ZnO) were all about 0.4 eV too shallow (34 to 71% of their depth). HSE06's gaps of GaN and AlN are 8% too narrow, and the other hybrids' 5 to 16% too wide. Oxides' gaps may be further off.", "relaxation_energies": "Missed. 20 were too large by 0.17 eV on average (53% of the measured mean), as an offset and not a factor, and the other hybrids' were larger still. In GaN about 0.07 eV of that comes from how the measured ones are defined. Changes within a host were good to 28%, and those over 0.1 eV had the right sign in 96% of pairs. Ten phonon energies were 37% too low, largely as they leave out the ions beyond the cell.", "light": "Missed. All 16 energies were too low, by 0.45 eV on average (17%; DD-r²SCAN's missed by 12% and HISS's by 11%) and by up to 1.3 in ZnO, though changes over 0.2 eV within a host all had the right sign. Ten widths in GaN were within 11% on average, but their order was unreliable.", "cross_sections": "Missed badly. 30 of 44 got a value. The 16 that release under three times their relaxation energy were off by a median factor of 10, and by up to 10⁵. The other 14 were off by a median factor of about 6,000, and by up to 10¹⁰ or more, nearly all too low, as were all 7 at attractive centres.", "barriers": "Missed. The cross-sections' own had a value for only 11, which missed by 0.02 eV on average, or as much as their size. Of the 16 classical barriers on the curves, 8 were under 0.1 eV, and the rest were 0.12 to 2.3 eV. So a high barrier or a small cross-section here doesn't show that the real capture is slow."}, "known_error": "A random sample, of 69 levels of 25 defects, was repeated in HSE06 in a cell about twice as large, at one k-point. In gaps over 2 eV the levels moved by 0.3% of the gap on average, the relaxation energies by 1.5% of their mean and the barriers by 5% of theirs. In narrower gaps those were 1.3%, 7% and 27%, the last mostly in a few cases. Cross-sections typically moved under twofold, but at worst by over 10⁵ (in Ge). By the later, fuller set of those repeats, about one in nine distances between the minima, and one in seven Huang–Rhys factors, moved by 10% or more. Searching 26 crossings in all coordinates changed their barriers by about 20% of their mean, and lowered 5 by over 0.1 eV. In a small cell, VASP's HSE06 repeated 172 sums of the two relaxation energies to 0.3% of their mean in the wider gaps, and to 0.5% in the narrower. In one more it ended in another electronic state, and was 55% higher. A barrier that rests on an extended curve is rough. Searching 61 defects again, with three times the random moves, found a lower state at 7 of their 183 stable charges (4%).", "definitions": "Q is the mass-weighted distance along the straight line from the higher charge's minimum (x = 0) to the lower's (x = 1). A charge's relaxation energy is its energy at the other's structure above its own minimum. Its phonon energy is from the cell's curvature along Q about that minimum, and its Huang–Rhys factor counts the phonons in its relaxation. A barrier on the curves is the least classical energy at which the two states meet, with the carrier at its band's edge. Tunnelling or a crossing off the line can make a real activation energy far lower, and a repulsive centre's field adds to it. Marcus's is (released − λ)²/4λ, for the mean relaxation energy λ, where the two are within twofold. A capture is inverted if it releases more than the final charge's relaxation energy. Light's energies are vertical ones, between the level and that band's edge. They're given where they lie in the gap and both charges keep the carrier on the defect, and don't show that it glows. A width is at half height, for a Gaussian. It takes one vibration along the line for all those in the cell, and so is narrower than they would give wherever soft and stiff ones both take part. A cross-section is for direct capture by many phonons alone, into one final structure, and is the coefficient over √(3kT/m), with the density-of-states mass. It leaves out capture through excited or hydrogen-like states, other vibrations, Auger capture and light, so a real one can be far larger. The carrier is taken to be in its band, though many oxides trap holes by themselves. A host's atom between the sites, with an empty site beside it, has sometimes just swung aside by about 1 Å, with its bonds whole. A small v is a vacancy.", "notes_with_values_in_HSE06_unless_they_name_another_method": ["Some of these results are doubtful; see the notes after them."], "band_gap_eV": {"HSE06": 5.59, "DD-r²SCAN": 6.65, "HISS": 6.62, "r²SCAN": 4.91}, "level_above_valence_band_eV": {"HSE06": 1.21, "DD-r²SCAN": 1.8, "HISS": 1.75, "r²SCAN": 0.68}, "distance_between_the_minima_u½Å": {"HSE06": 1.88, "DD-r²SCAN": 1.93, "HISS": 2.05, "r²SCAN": 1.75}, "longest_move_of_an_atom_Å": {"HSE06": 0.22, "DD-r²SCAN": 0.23, "HISS": 0.25, "r²SCAN": 0.21}, "part_of_each_relaxation_energy_from_ions_beyond_the_cell_eV": 0.2, "states": [{"charge": 3, "net_spin_μB": 1, "structure_in_HSE06": "One Be lies 0.77 Å from a 4-fold site of Al, with 2 N at 1.62 Å, 1 C at 1.72 Å and 2 Al at 2.56 to 2.57 Å. One C lies 0.95 Å from a 4-fold site of Al, with 1 N at 1.27 Å, 1 Be at 1.72 Å and 1 Al at 2.36 Å. A 4-fold site of N is empty, 2.26 Å from the Be and 1.75 Å from the C. Those two atoms are 1.72 Å apart. Of the host's other atoms, these have drawn together: Al–N from 3.08 to 2.21 Å.", "relaxation_energy_eV": {"HSE06": 0.96, "DD-r²SCAN": 1.03, "HISS": 1.12, "r²SCAN": 0.86}, "phonon_energy_meV": {"HSE06": 43, "DD-r²SCAN": 44, "HISS": 44, "r²SCAN": 44}, "Huang_Rhys_factor": {"HSE06": 19.0, "DD-r²SCAN": 21.0, "HISS": 23.0, "r²SCAN": 17.0}}, {"charge": 2, "net_spin_μB": 0, "structure_in_HSE06": "One Be lies 0.70 Å from a 4-fold site of Al, with 1 C at 1.65 Å and 2 N at 1.65 Å. One C lies 0.96 Å from a 4-fold site of Al, with 1 N at 1.35 Å and 1 Be at 1.65 Å. A 4-fold site of N is empty, 2.26 Å from the Be and 1.54 Å from the C. Those two atoms are 1.65 Å apart. Of the host's other atoms, these have drawn together: Al–N from 3.08 to 2.25 Å.", "relaxation_energy_eV": {"HSE06": 0.97, "DD-r²SCAN": 1.03, "HISS": 1.1, "r²SCAN": 0.88}, "phonon_energy_meV": {"HSE06": 43, "DD-r²SCAN": 44, "HISS": 43, "r²SCAN": 43}, "Huang_Rhys_factor": {"HSE06": 20.0, "DD-r²SCAN": 21.0, "HISS": 23.0, "r²SCAN": 17.0}}], "electron_capture": {"reaction": "Be_Al–C_N(+3) + e⁻ → Be_Al–C_N(+2)", "centre": "attractive", "energy_released_eV": {"HSE06": 4.39, "DD-r²SCAN": 4.85, "HISS": 4.86, "r²SCAN": 4.23}, "barrier_on_the_curves_eV": {"HSE06": "over 2.5", "DD-r²SCAN": "over 2.5", "HISS": "over 2.5", "r²SCAN": "over 2.5"}, "Marcus's_barrier_eV": {"HSE06": "over 2.5", "DD-r²SCAN": "over 2.5", "HISS": "over 2.5", "r²SCAN": "over 2.5"}, "emitted_light_eV": {"HSE06": 3.42, "DD-r²SCAN": 3.82, "HISS": 3.76, "r²SCAN": 3.34}, "its_width_at_0_K_eV": {"HSE06": 0.55, "DD-r²SCAN": 0.56, "HISS": 0.57, "r²SCAN": 0.53}, "absorbed_light_that_frees_the_carrier_eV": {"HSE06": 5.35, "DD-r²SCAN": 5.88, "HISS": 5.99}, "doubts_on_the_cross_section": "In HSE06 the capture releases over three times its relaxation energy, where one vibration gives far too little, and other routes usually take over. An attractive centre often captures much faster through its hydrogen-like states.", "direct_multiphonon_cross_section_at_300_K_cm²": {"HSE06": "under 1e-24", "DD-r²SCAN": "under 1e-24", "HISS": "under 1e-24", "r²SCAN": "under 1e-24"}, "in_HSE06": {"coupling_eV_per_u½Å": 0.039, "coupling_taken_at": "Be_Al–C_N(+2)", "Sommerfeld_factor_at_300_K": 33.0}}, "hole_capture": {"reaction": "Be_Al–C_N(+2) + h⁺ → Be_Al–C_N(+3)", "centre": "repulsive", "energy_released_eV": {"HSE06": 1.21, "DD-r²SCAN": 1.8, "HISS": 1.75, "r²SCAN": 0.68}, "barrier_on_the_curves_eV": {"HSE06": 0.02, "r²SCAN": 0.01}, "Marcus's_barrier_eV": {"HSE06": 0.02, "DD-r²SCAN": 0.14, "HISS": 0.09, "r²SCAN": 0.01}, "emitted_light_eV": {"HSE06": 0.24, "DD-r²SCAN": 0.76, "HISS": 0.63}, "its_width_at_0_K_eV": {"DD-r²SCAN": 0.56}, "absorbed_light_that_frees_the_carrier_eV": {"HSE06": 2.17, "DD-r²SCAN": 2.82, "HISS": 2.85, "r²SCAN": 1.56}, "doubts_on_the_cross_section": "A point charge overstates the repulsion of so heavy or weakly screened a carrier.", "direct_multiphonon_cross_section_at_300_K_cm²": {"HSE06": 2e-20, "DD-r²SCAN": 1e-21, "HISS": 3.7e-21, "r²SCAN": 1.7e-20}, "its_range_among_the_hybrids_in_decades": 1.3, "in_HSE06": {"coupling_eV_per_u½Å": 0.026, "coupling_taken_at": "Be_Al–C_N(+3)", "Sommerfeld_factor_at_300_K": 4.3e-06, "coefficient_at_300_K_cm³_per_s": 1.8e-13, "cross_section_cm²": {"150 K": 4.5e-22, "450 K": 1.1e-19}, "its_activation_energy_near_300_K_eV": 0.12}}, "agreement_between_methods": {"the_level_lies": {"in the gap's lower half": "HSE06, DD-r²SCAN, HISS and r²SCAN"}, "the_lower_barrier_on_the_curves_is": {"the hole's": "HSE06, DD-r²SCAN, HISS and r²SCAN"}, "the_electron's_capture_is": {"inverted": "HSE06, DD-r²SCAN, HISS and r²SCAN"}, "the_hole's_capture_is": {"inverted": "HSE06, DD-r²SCAN and HISS", "not inverted": "r²SCAN"}, "range_of_λ_among_the_hybrids_as_percent_of_its_mean": 14}, "atoms_in_HSE06": {"orbital_that_takes_the_carrier": "By Löwdin's projections at x = 0.5 and one k-point, which can make like atoms differ, it has 41% on C1 (mostly p), 12% on N1 (mostly p), 7% on Al1 (mostly p) and 6% on Al2 (mostly p), and 2% on the half of the atoms that is furthest from the defect.", "bonds_and_near_distances_that_change_most_Å_from_+3_to_+2": ["N1–C1 1.267 → 1.346", "N1–Al3 1.957 → 1.884", "Be1–C1 1.720 → 1.652", "Al4–Be1 2.564 → 2.615", "Al5–Be1 2.567 → 2.618", "N4–Al1 1.819 → 1.860"], "columns": "atom | place at x = 0, in Å from the defect's middle | move to x = 1, in Å | moments at x = 0 and 1, in μB | Bader charges likewise", "nearest_atoms": ["Be1 | 0.00 -1.12 -0.45 | 0.00 0.01 0.09 | 0.06 0.00 | 1.70 1.69", "C1 | 0.00 -0.03 0.88 | 0.00 0.15 -0.15 | 0.39 0.00 | 0.11 -0.57", "N1 | 0.00 -0.45 2.07 | 0.00 0.11 -0.08 | 0.15 0.00 | -1.94 -1.93", "N2 | 1.55 -1.60 -0.52 | 0.01 -0.03 0.00 | 0.04 0.00 | -2.44 -2.46", "N3 | -1.54 -1.60 -0.51 | -0.01 -0.03 0.00 | 0.03 0.00 | -2.44 -2.46", "Al1 | -1.78 2.16 0.30 | 0.15 -0.08 0.01 | 0.05 0.00 | 2.41 2.39", "Al2 | 1.78 2.16 0.30 | -0.15 -0.08 0.01 | 0.04 0.00 | 2.41 2.39", "Al3 | 0.00 1.37 2.78 | 0.00 -0.01 -0.01 | 0.04 0.00 | 2.49 2.49", "Al4 | -1.60 -1.58 -2.40 | 0.01 0.00 0.02 | 0.00 0.00 | 2.49 2.49", "Al5 | 1.60 -1.59 -2.41 | -0.01 -0.01 0.01 | 0.00 0.00 | 2.49 2.49", "N4 | -3.08 1.13 -0.43 | 0.04 0.00 0.01 | 0.00 0.00 | -2.47 -2.47"]}, "curves_in_HSE06": {"columns": "x | Q in u½Å | the cell's energy in eV above its own minimum, of Be_Al–C_N(+3) | of Be_Al–C_N(+2). Brackets mark a point that the curve leaves out, as one charge's electrons are changing their state there or before it, and a dash one that wasn't obtained.", "points": ["-1.77 | -3.33 | 2.593 | 5.553", "-1.30 | -2.45 | 1.400 | 3.896", "-0.86 | -1.61 | 0.604 | 2.577", "-0.42 | -0.79 | 0.145 | 1.533", "0.00 | 0.00 | 0.000 | 0.768", "0.25 | 0.47 | 0.050 | 0.435", "0.50 | 0.94 | 0.196 | 0.195", "0.75 | 1.41 | 0.435 | 0.049", "1.00 | 1.88 | 0.761 | 0.000", "1.42 | 2.68 | 1.498 | 0.144", "1.86 | 3.50 | 2.479 | 0.609", "2.29 | 4.32 | (3.578) | 1.415", "2.73 | 5.14 | – | 2.623"]}, "host_crystal": {"primitive_cell_Å": ["3.1071 0.0000 0.0000", "-1.5536 2.6908 0.0000", "0.0000 0.0000 4.9789"], "supercell_matrix": [[-4, 0, 0], [1, -2, 2], [2, 5, 0]], "nearest_image_Å": 12.4, "means_over_directions_in_r²SCAN": {"optical_permittivity": 4.24, "static_permittivity": 8.23, "mean_longitudinal_optical_phonon_meV": 113}, "masses_of_one_band_and_valley_in_HSE06": {"electron": {"density_of_states": 0.3, "harmonic_mean": 0.3}, "hole": {"density_of_states": 1.6, "harmonic_mean": 0.64}}}, "notes_on_the_results": {"notes_with_values_in_HSE06_unless_they_name_another_method": ["Be_Al–C_N(+3) is never the lowest charge (a negative U), by at least 0.06 eV: +4 and 0 are equal at 1.06 eV from the valence band's edge.", "This Be_Al–C_N(+2) lies 0.14 eV above the lowest that was found at that charge, and so is metastable. The level between the two charges' lowest states is at 1.06 eV from the valence band's edge.", "Be_Al–C_N(+2) is never the lowest charge (a negative U), by at least 0.06 eV: +4 and 0 are equal at 1.06 eV from the valence band's edge.", "At its own structure Be_Al–C_N(+2) has a lower electronic state than the one whose values are given: by 0.06 eV in DD-r²SCAN (net spin 0 μB), 0.03 eV in HISS (net spin 0 μB) and 0.03 eV in r²SCAN (net spin 0 μB).", "At the other charge's structure Be_Al–C_N(+2) has a lower electronic state than the one whose values are given: by 0.07 eV in DD-r²SCAN (net spin 0 μB)."]}, "run_times": ["HSE06 relaxation and search for lower electronic states in our DFT code, 4 runs (160 atoms): 19 to 41 s each on one H100.", "HSE06 in our DFT code: both charges' relaxations, the points of both curves, and the searches for lower electronic states (160 atoms): 156 s on one H100.", "HSE06 relaxation of the perfect supercell, and band edges in the primitive cell, in our DFT code (160 atoms): 16 s on one H200.", "HSE06 electron–phonon couplings with the band edges in our DFT code (160 atoms): 75 s on one H100.", "DD-r²SCAN in our DFT code: both charges' relaxations, the points of both curves, and the searches for lower electronic states (160 atoms): 305 s on one H100.", "DD-r²SCAN relaxation of the perfect supercell, and band edges in the primitive cell, in our DFT code (160 atoms): 17 s on one H200.", "HISS in our DFT code: both charges' relaxations, the points of both curves, and the searches for lower electronic states (160 atoms): 369 s on one H100.", "HISS relaxation of the perfect supercell, and band edges in the primitive cell, in our DFT code (160 atoms): 34 s on one H200.", "r²SCAN in our DFT code: both charges' relaxations, the points of both curves, and the searches for lower electronic states (160 atoms): 1,344 s on 32 vCPUs (AMD EPYC 9755).", "r²SCAN relaxation of the perfect supercell, and band edges in the primitive cell, in our DFT code (160 atoms): 12 s on one H200."]}